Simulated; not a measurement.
{"series": "Capture at the (+2/+1) level of H_i in silicon, alone and with a neighbouring defect", "what_changes": "the neighbour", "about": "These values are gathered from the members' own records, and the series may have further members that aren't given here. A pair of members is compared in the methods that have both. The methods disagree on it if two put it in opposite orders, each by more than any stated margin, and it's otherwise too close to tell if one is within that margin. Signs are counted likewise. A percentage is null where the mean size is within the margin. Agreement between methods doesn't show that they're right.", "quantities": [{"quantity": "the level above the valence band, in eV", "methods_and_checks": ["DFT, in supercells of 120 to 224 sites, with the screened hybrid HSE06, r²SCAN with 1/ε∞ of exact exchange (DD-r²SCAN), the middle-range hybrid HISS and plain r²SCAN. Each has its own band edges and its own curves, along the line between the two charges' minima. A small v is a vacancy. HSE06's levels passed their lab check, missing 55 measured ones, mostly in Si, Ge and GaN, by 0.13 eV on average (10% of the gap), while HISS's and r²SCAN's failed it. HSE06's differences within a host missed by 0.14 eV, nearly their own mean size, its only three in oxides were about 0.4 eV too shallow, and no gate oxide or silicon nitride was checked."], "members": [{"member": "Fe_i–H_i", "note": "Its own record has further notes. It's outside the gap in DD-r²SCAN and r²SCAN.", "HSE06": 0.1, "DD-r²SCAN": -0.07, "HISS": 0.4, "r²SCAN": -0.34}, {"member": "Sb_Si–H_i", "note": "+1 is never the stable charge. Its own record has further notes.", "HSE06": 0.65, "DD-r²SCAN": 0.57, "HISS": 0.89, "r²SCAN": 0.34}], "agreement": {"margin": 0.03, "all methods": {"on_each_member's_sign": {"agree": 1, "disagree": 1}, "on_each_pair's_order": {"agree": 1, "disagree": 0}}, "DD-r²SCAN against HSE06": {"on_each_member's_sign": {"agree": 1, "disagree": 1}, "on_each_pair's_order": {"agree": 1, "disagree": 0}, "mean_difference": -0.125, "mean_absolute_difference_as_percent_of_the_mean_size": 33.3, "mean_absolute_difference_in_changes_between_members_as_percent_of_their_mean_size": 16.4}, "HISS against HSE06": {"on_each_member's_sign": {"agree": 2, "disagree": 0}, "on_each_pair's_order": {"agree": 1, "disagree": 0}, "mean_difference": 0.27, "mean_absolute_difference_as_percent_of_the_mean_size": 72.0, "mean_absolute_difference_in_changes_between_members_as_percent_of_their_mean_size": 10.9}, "r²SCAN against HSE06": {"on_each_member's_sign": {"agree": 1, "disagree": 1}, "on_each_pair's_order": {"agree": 1, "disagree": 0}, "mean_difference": -0.375, "mean_absolute_difference_as_percent_of_the_mean_size": 100.0, "mean_absolute_difference_in_changes_between_members_as_percent_of_their_mean_size": 23.6}}}, {"quantity": "the mean of the two charges' relaxation energies, in eV", "methods_and_checks": ["DFT, in supercells of 120 to 224 sites, with the screened hybrid HSE06, r²SCAN with 1/ε∞ of exact exchange (DD-r²SCAN), the middle-range hybrid HISS and plain r²SCAN. Each has its own band edges and its own curves, along the line between the two charges' minima. A small v is a vacancy. These missed their lab check: 20 in HSE06, mostly in GaN, were too large by 0.17 eV on average (53% of their mean), as an offset and not a factor, though changes within a host were good to 28%."], "members": [{"member": "Fe_i–H_i", "note": "Its own record has further notes. r²SCAN's rests on an extended curve.", "HSE06": 0.21, "DD-r²SCAN": 0.16, "HISS": 0.36, "r²SCAN": 0.08}, {"member": "Sb_Si–H_i", "note": "+1 is never the stable charge. Its own record has further notes.", "HSE06": 0.06, "DD-r²SCAN": 0.06, "HISS": 0.08, "r²SCAN": 0.05}], "agreement": {"margin": 0.03, "all methods": {"on_each_member's_sign": {"agree": 2, "disagree": 0}, "on_each_pair's_order": {"agree": 0, "disagree": 0, "too_close_to_tell": 1}}, "DD-r²SCAN against HSE06": {"on_each_member's_sign": {"agree": 2, "disagree": 0}, "on_each_pair's_order": {"agree": 1, "disagree": 0}, "mean_difference": -0.025, "mean_absolute_difference_as_percent_of_the_mean_size": 18.5, "mean_absolute_difference_in_changes_between_members_as_percent_of_their_mean_size": 33.3}, "HISS against HSE06": {"on_each_member's_sign": {"agree": 2, "disagree": 0}, "on_each_pair's_order": {"agree": 1, "disagree": 0}, "mean_difference": 0.085, "mean_absolute_difference_as_percent_of_the_mean_size": 63.0, "mean_absolute_difference_in_changes_between_members_as_percent_of_their_mean_size": 86.7}, "r²SCAN against HSE06": {"on_each_member's_sign": {"agree": 2, "disagree": 0}, "on_each_pair's_order": {"agree": 0, "disagree": 0, "too_close_to_tell": 1}, "mean_difference": -0.07, "mean_absolute_difference_as_percent_of_the_mean_size": 51.9, "mean_absolute_difference_in_changes_between_members_as_percent_of_their_mean_size": 80.0}}}, {"quantity": "the classical barrier to capturing a hole, in eV, where the level is in the gap and the curves give one under 2.5", "methods_and_checks": ["DFT, in supercells of 120 to 224 sites, with the screened hybrid HSE06, r²SCAN with 1/ε∞ of exact exchange (DD-r²SCAN), the middle-range hybrid HISS and plain r²SCAN. Each has its own band edges and its own curves, along the line between the two charges' minima. A small v is a vacancy. These missed their lab check: half of 16 in HSE06 were 0.12 to 2.3 eV where the measured activation energy is under 0.09, so a high one doesn't show that the real capture is slow."], "members": [{"member": "Fe_i–H_i", "note": "Its own record has further notes. HISS's rests on an extended curve.", "HSE06": 0.01, "HISS": 0.01}, {"member": "Sb_Si–H_i", "note": "+1 is never the stable charge. Its own record has further notes. HISS's rests on an extended curve."}]}]}